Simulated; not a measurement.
{"formula": "KVOF3", "space_group": "Pnma", "property": "relaxed structure and formation energy", "method": {"name": "r²SCAN+U (U = 1 eV on V)", "program": "dft", "known_error": "On oxides and halides with a U in our tests, it missed measured formation enthalpies by 0.03 eV per atom and volumes by 1% on average. Its competing phases and elements may have used any of our builds. Put on one zero, their energies agreed within 0.13 meV per atom in nine of ten, but about one magnetic run in fifty ended in another state."}, "notes": ["A learned potential took the relaxation's first steps, and DFT finished it. No distortion of lower symmetry was looked for, except any that an order of spins or orbitals brings, so the crystal may be unstable against one.", "The hull is built from a list of measured and predicted phases of these elements, in the same method. Most of those were relaxed by a learned potential and then loosely by DFT, which in a few left the potential's cell as it was.", "The energies of the metals with a U, and of O₂, F₂ and Cl₂, each have a shift that is fitted to measured formation enthalpies.", "In our tests on fluorides of Cr and Co, the method favoured the metal's higher valence by about 0.2 eV per metal atom, which bears on the energy above the hull.", "A label such as K1 counts that element's sites, in the structure's order.", "The formation energy is relative to bcc K, V's fitted energy, O₂'s fitted energy and F₂'s fitted energy.", "In our tests on five chlorides and bromides, the gap in r²SCAN with a U was up to 1.5 eV too narrow. We have tested no fluoride, whose gap may be several eV too narrow.", "r²SCAN+U can choose the wrong magnetic order, or give one to a crystal that really has none.", "A U can give moments to a compound with one d electron that really has none, as it does the metal SrVO₃, and VO₂, whose ions really pair."], "caution": "Some of these results are doubtful; see the notes after them.", "values": {"formation_energy_eV_per_atom": -3.001, "energy_above_hull_meV_per_atom": 0, "band_gap_eV": 2.54, "gap_is_direct": true, "least_direct_gap_eV": 2.54, "density_g_per_cm3": 3.05, "volume_Å3_per_atom": 14.8, "magnetic_order": "antiferromagnetic", "kind_of_order_is_decided_in_this_method": true, "net_moment_μB_per_formula_unit": 0.0, "dimensions_of_bonding": 3, "is_polar": false, "nearest_neighbours_Å": {"V–O": 1.6, "V–F": 1.87, "K–F": 2.67}, "neighbours": {"K1": "7 F (2 at 2.67, 2 at 2.74 and 3 at 2.85 Å) and 2 O at 2.77 Å", "K2": "7 F (6 at 2.67 to 2.87 and 1 at 3.36 Å) and 2 O at 2.81 Å [2 more F at 3.74 Å]", "V": "1 O at 1.60 Å and 5 F at 1.87 to 2.20 Å [VOF₅ octahedron, uneven bonds, angles 72 to 105°]", "O": "1 V at 1.60 Å and 2 K at 2.77 and 2.81 Å", "F1": "2 V at 1.99 Å (137° apart) and 2 K at 2.82 and 2.85 Å", "F2": "2 V at 1.97 Å (152° apart) and 2 K at 2.87 and 3.36 Å", "F3": "1 V at 1.87 Å and 3 K (1 at 2.67, 1 at 2.74 and 1 at 2.85 Å)", "F4": "2 V at 1.95 and 2.20 Å (108° apart) and 2 K at 2.67 and 2.81 Å"}, "shortest_distances_of_other_pairs_Å": {"V–V": 3.36, "K–K": 3.74, "K–V": 3.76}, "lowest_mixture_of_other_formulas": [{"formula": "K2VF6", "space_group": "C2/m", "share_of_atoms": 0.75, "formation_energy_eV_per_atom": -3.171, "structure_is_from": "OQMD"}, {"formula": "VO2", "space_group": "P2_1/c", "share_of_atoms": 0.25, "formation_energy_eV_per_atom": -2.465, "structure_is_from": "our own calculations"}], "energy_above_that_mixture_meV_per_atom": -6}, "structure": {"cell": {"a": 7.185, "b": 7.531, "c": 13.127}, "sites": [["K", "4c", 0.0895, 0.25, 0.1036], ["K", "4c", 0.3259, 0.25, 0.6419], ["V", "8d", 0.135, 0.0038, 0.3953], ["O", "8d", 0.1217, 0.038, 0.2755], ["F", "4c", 0.2, 0.25, 0.4385], ["F", "4c", 0.4304, 0.25, 0.8911], ["F", "8d", 0.1159, 0.0541, 0.9185], ["F", "8d", 0.1229, 0.5372, 0.5615]], "relaxed_in": "r²SCAN+U (U = 1 eV on V)", "before_relaxation": {"source": "a calculated one from the Materials Project", "space_group": "Pnma", "cell": {"a": 7.36, "b": 7.681, "c": 13.429}, "sites": [["K", "4c", 0.0906, 0.25, 0.1029], ["K", "4c", 0.3256, 0.25, 0.6448], ["V", "8d", 0.1357, 0.0041, 0.397], ["O", "8d", 0.1189, 0.0417, 0.2772], ["F", "4c", 0.1992, 0.25, 0.4399], ["F", "4c", 0.4266, 0.25, 0.8885], ["F", "8d", 0.1152, 0.0525, 0.9164], ["F", "8d", 0.123, 0.5356, 0.5597]]}}, "notes_on_the_results": {"notes": ["Through its 1 O and 5 F, V shares an edge with 1 V, and corners with 2 V (V–F–V 137 to 152°). That count leaves out K.", "Another structure of this formula, one from the Materials Project in space group C2/m, lies 1 meV per atom above the crystal, which counts as a tie, and has nearly the same volume.", "Occupations of the d shells' natural orbitals, out of 1 for each spin, with U = 1 eV on V: V, majority 0.99, 0.36, 0.30, 0.29, 0.19 and minority 0.31, 0.23, 0.22, 0.18, 0.08.", "The electrons with a U may settle in several states, and this is the lowest that a search found in this cell.", "The band gap is direct, at the zone-boundary point k = (0, 0.5, 0.5). Here k is in the reciprocal axes of the conventional cell."]}, "run_times": {"relaxation_and_ground_state": ["The learned potential PET-OMat, first guess at the structure, which DFT may not use (48 atoms): 15 s on 4 vCPUs (AMD EPYC).", "r²SCAN+U single point, 42 runs (spin-polarised): from 11 s (48 atoms, 16 k-points, light settings) to 1.8 min (48 atoms, 72 k-points) on 16 vCPUs (AMD EPYC), summing to 19 min.", "r²SCAN+U single point (48 atoms, 18 k-points, light settings): 17 s on 4 vCPUs (AMD EPYC).", "r²SCAN+U search for the lowest filling of the orbitals, 2 runs (48 atoms, 4 k-points, spin-polarised, light settings): 36 s to 1.7 min each on 4 vCPUs (AMD EPYC).", "r²SCAN+U relaxation (48 atoms, 18 k-points, spin-polarised, 7 steps): 45 s on 16 vCPUs (AMD EPYC).", "r²SCAN+U single point with band energies, 2 runs (48 atoms, 72 k-points, spin-polarised): 75 s (bands at 25 k-points) and 80 s (bands at 43 k-points) on 16 vCPUs (AMD EPYC).", "Together these used 6.1 vCPU-hours."]}}